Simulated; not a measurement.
{"formula": "YCuOTe", "space_group": "P4/nmm", "property": "effective masses", "method": {"name": "r²SCAN without spin–orbit coupling or phonons, as the bare bands' conductivity masses, averaged over each edge's carriers at 300 K", "program": "The DFT code and BoltzTraP2 26.3.1", "known_error": "In our tests against HSE06 with spin–orbit coupling, r²SCAN's mean masses were 8% off for the electrons of 12 semiconductors and 13% off for the holes of nine, which were mostly too light."}, "notes": ["A carrier's mass is the harmonic mean over directions.", "The distance to the next band is the least at one k-point, among the states within 0.1 eV of the edge.", "Spin–orbit coupling on its heavy atoms can change the masses markedly.", "Coordinates of k are in the reciprocal axes of the conventional cell.", "The remaining notes are on the crystal's structure and ground state.", "r²SCAN puts Cu's and Ag's filled d levels too high, so such a compound's gap is typically 0.6 to 1.1 eV too narrow, and can close.", "With spin–orbit coupling a gap in r²SCAN is usually too narrow, so it needn't be nearer the real one than the gap without."], "caution": "Some of these results are doubtful; see the notes after them.", "structure": {"origin_choice": 2, "cell": {"a": 3.982, "c": 9.391}, "sites": [["Y", "2c", 0.25, 0.25, 0.3862], ["Cu", "2a", 0.75, 0.25, 0], ["O", "2b", 0.75, 0.25, 0.5], ["Te", "2c", 0.25, 0.25, 0.8141]], "relaxed_in": "r²SCAN", "starting_structure": "a calculated one from the Open Quantum Materials Database"}, "values": {"electron_mass_mₑ": 1.1, "electron_masses_by_direction_mₑ": {"in the ab plane": 1.4, "along c": 0.79}, "electron_density_of_states_mass_mₑ": 3.5, "effective_density_of_conduction_states_at_300_K_per_cm3": 1.6e+20, "conduction_bottom_at": "near k = (0.42, 0.4, 0)", "distance_to_the_next_conduction_band_eV": 0.0, "hole_mass_mₑ": 0.54, "hole_masses_by_direction_mₑ": {"in the ab plane": 0.39, "along c": 2.4}, "hole_density_of_states_mass_mₑ": 3.5, "effective_density_of_valence_states_at_300_K_per_cm3": 1.7e+20, "valence_top_at": "Γ", "distance_to_the_next_valence_band_eV": 0.0}, "ground_state": {"method": "r²SCAN", "program": "dft", "energy_above_hull_meV_per_atom": 43, "magnetic_order": "none"}, "notes_on_the_results": {"notes": ["Two bands meet at the valence top.", "HSE06 puts the valence top near k = (0.25, 0, 0), so the holes' masses may differ from these."]}, "run_times": {"this_property": ["r²SCAN single point with band energies, 2 runs (8 atoms, 64 k-points): 7 s (bands at 2 k-points) and 12 s (bands at 50 k-points) on 4 vCPUs (AMD EPYC).", "r²SCAN single point with band energies, 5 runs (8 atoms, 64 k-points): from 8 s (bands at 239 k-points) to 11 s (bands at 248 k-points) on 16 vCPUs (AMD EPYC), summing to 46 s.", "BoltzTraP2, band interpolation and Boltzmann transport (8 atoms, 6 bands, 751 irreducible k-points): 27 s on 4 vCPUs (Intel Xeon).", "Together these used 15 vCPU-minutes."]}}